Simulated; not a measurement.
{"property": "the formation energy of a kink in a step, from a kinked vicinal face", "crystal": "fcc Co", "terrace": "(111)", "step": "the B step (close-packed, with a triangular microfacet)", "kinked_faces": "(9 11 5)", "series": ["Kinks in the B step (close-packed, with a triangular microfacet) on fcc Co(111), by the kinks' spacing", "Kinks every 2.5 periods in the B step (close-packed, with a triangular microfacet) between the (111) terraces of fcc crystals, by the crystal"], "method": "Plane-wave PAW DFT in VASP 6.6.1, in r²SCAN+rVV10, PBEsol, RPBE and LDA, with the dataset Co (made for PBE), a cutoff of 400 eV and 0.3 eV of first-order Methfessel–Paxton smearing, from which the energies are extrapolated to none. In rVV10, b is 11.95. PBEsol relaxed the atoms, keeping their symmetry, until no force passed 0.009 eV/Å, with rough real-space projectors and at least 16 k-points in the whole zone. Each method's energy is a single point on that structure, stretched to the method's own bulk lattice, on at least 88 k-points in PBEsol and as dense a mesh in the others. Each slab's energy includes a small correction for the truncation of its Ewald sum. The runs began ferromagnetic, with collinear spins. There is no spin–orbit, zero-point or thermal term. No reconstruction was tried, though some real faces and edges have one.", "definitions": "At a kink a step moves sideways by one row of atoms. Its energy is that of a vicinal face with regularly kinked steps, less that of its terraces, from flat slabs, and less that of the same length of straight step, from a vicinal face with nearly the same terraces' width and thickness. It includes the kinks' interaction at this spacing. The distance between thermal kinks is an estimate for independent single kinks with no vibrational entropy: a × (1 + exp(ε/kT)/2), where a is the spacing of the edge's atoms and ε is the kink's energy. Each slab was cut from the bulk crystal with a centre of inversion, so that its two faces are alike, and no atom is held. Lengths are in Å, and atoms are listed from the outermost in. Neighbours are those within 2.94 Å as cut. An atom's move and the mean change in its distances to them are from the slab as cut. Its d centre is the mean energy of its filled d states, relative to the Fermi level. Its moment is that within its PAW sphere.", "kink_energy_meV": {"r²SCAN+rVV10": 148, "PBEsol": 257, "RPBE": 206, "LDA": 283}, "changes_in_PBEsol's_kink_energy_in_numerical_checks": {"slabs about 9.5 Å thick in place of 12.5": "+4 meV (2%)", "a k-mesh about 1.25 times as coarse each way": "+3 meV (1%)"}, "mean_distance_between_thermal_kinks_nm": {"25 °C": {"r²SCAN+rVV10": 39.0, "PBEsol": 2700.0, "RPBE": 370.0, "LDA": 7600.0}, "200 °C": {"r²SCAN+rVV10": 4.9, "PBEsol": 67.0, "RPBE": 19.0, "LDA": 130.0}, "400 °C": {"r²SCAN+rVV10": 1.8, "PBEsol": 11.0, "RPBE": 4.5, "LDA": 16.0}}, "straight_step's_energy_at_this_thickness_meV_per_period": {"r²SCAN+rVV10": 444, "PBEsol": 463, "RPBE": 375, "LDA": 489}, "in_PBEsol": {"kinked_slabs": [{"kinks'_spacing_ang": 6.1, "terraces'_mean_width_ang": 7.1, "missing_neighbours_per_kink_beyond_the_straight_step's": 1.0, "fall_in_the_kink's_energy_by_relaxation_meV": 24, "face": "(9 11 5)", "atoms": {"Co": 52}, "thickness_in_the_terrace's_layers": 6.2, "cell_ang": [[6.477, 0.0, 0.0], [2.313, 6.971, 0.0], [0.0, 0.0, 23.7]], "upper_face's_atoms_that_lack_neighbours": ["Co at 7.63 5.58 17.56; 6 neighbours; moved by +0.00 -0.05 -0.15; bonds -2.9%; d centre -2.04 eV; 1.87 μB", "Co at 3.45 4.81 17.36; 7 neighbours; moved by -0.02 -0.05 -0.12; bonds -2.4%; d centre -2.02 eV; 1.79 μB", "Co at 5.78 4.10 17.17; 8 neighbours; moved by +0.00 +0.00 -0.09; bonds -1.5%; d centre -2.03 eV; 1.74 μB", "Co at 1.62 3.33 16.94; 9 neighbours; moved by +0.00 +0.00 -0.08; bonds -1.5%; d centre -2.11 eV; 1.69 μB", "Co at 3.93 2.56 16.73; 9 neighbours; moved by -0.01 +0.00 -0.06; bonds -1.2%; d centre -2.10 eV; 1.70 μB", "Co at 6.24 1.81 16.53; 9 neighbours; moved by -0.01 +0.01 -0.03; bonds -0.8%; d centre -2.10 eV; 1.72 μB", "Co at 2.09 1.04 16.30; 9 neighbours; moved by +0.00 +0.01 -0.03; bonds -0.9%; d centre -2.11 eV; 1.73 μB", "Co at 4.40 0.27 16.12; 10 neighbours; moved by +0.00 +0.01 +0.02; bonds -0.5%; d centre -2.14 eV; 1.66 μB", "Co at 2.56 6.48 15.91; 11 neighbours; moved by +0.02 +0.01 +0.04; bonds -0.4%; d centre -2.24 eV; 1.62 μB", "Co at 4.87 5.72 15.70; 11 neighbours; moved by +0.01 +0.02 +0.05; bonds -0.2%; d centre -2.24 eV; 1.64 μB"]}], "straight_slab": {"terraces'_width_ang": 7.1, "face": "(221)", "atoms": {"Co": 21}, "thickness_in_the_terrace's_layers": 6.3, "cell_ang": [[2.448, 0.0, 0.0], [0.0, 7.345, 0.0], [0.0, 0.0, 23.5]], "upper_face's_atoms_that_lack_neighbours": ["Co at 0.00 5.68 17.40; 7 neighbours; moved by +0.00 -0.04 -0.12; bonds -2.1%; d centre -1.99 eV; 1.79 μB", "Co at 1.22 3.67 16.88; 9 neighbours; moved by +0.00 +0.00 -0.06; bonds -1.2%; d centre -2.08 eV; 1.70 μB", "Co at 0.00 1.64 16.33; 9 neighbours; moved by +0.00 +0.01 -0.04; bonds -0.9%; d centre -2.10 eV; 1.73 μB", "Co at 1.22 6.96 15.82; 11 neighbours; moved by +0.00 +0.03 +0.03; bonds -0.4%; d centre -2.21 eV; 1.60 μB"]}}, "bulk_lattices_ang": {"r²SCAN+rVV10": {"a": 3.503}, "PBEsol": {"a": 3.462}, "RPBE": {"a": 3.552}, "LDA": {"a": 3.426}}, "bulk_moments_muB": {"r²SCAN+rVV10": 1.88, "PBEsol": 1.62, "RPBE": 1.7, "LDA": 1.53}, "run_times": ["r²SCAN+rVV10 fit of a bulk lattice, in VASP (1 atoms): 258 s on 16 vCPUs (AMD EPYC).", "PBEsol fit of a bulk lattice, in VASP (1 atoms): 46 s on 16 vCPUs (Intel Xeon).", "RPBE fit of a bulk lattice, in VASP (1 atoms): 104 s on 16 vCPUs (AMD EPYC).", "LDA fit of a bulk lattice, in VASP (1 atoms): 99 s on 16 vCPUs (AMD EPYC).", "PBEsol relaxation of a slab, in VASP, 12 runs (4 to 21 atoms): 166 to 1,257 s each on 16 vCPUs (AMD EPYC, Intel Xeon).", "r²SCAN+rVV10 single point of a slab, in VASP, 11 runs (4 to 21 atoms): 410 to 4,065 s each on 16 vCPUs (AMD EPYC, Intel Xeon).", "PBEsol relaxation of a slab, in VASP, 2 runs (40 to 52 atoms): 1,245 to 2,875 s each on 32 vCPUs (AMD EPYC, Intel Xeon).", "r²SCAN+rVV10 single point of a slab, in VASP (52 atoms): 13,439 s on 32 vCPUs (AMD EPYC).", "PBEsol single point of a slab, in VASP, 13 runs (4 to 21 atoms): 155 to 3,307 s each on 16 vCPUs (AMD EPYC, Intel Xeon).", "PBEsol single point of a slab, in VASP, 3 runs (40 to 52 atoms): 4,994 to 9,172 s each on 32 vCPUs (AMD EPYC).", "RPBE single point of a slab, in VASP, 11 runs (4 to 21 atoms): 95 to 1,761 s each on 16 vCPUs (AMD EPYC, Intel Xeon).", "RPBE single point of a slab, in VASP (52 atoms): 15,117 s on 32 vCPUs (AMD EPYC).", "LDA single point of a slab, in VASP, 11 runs (4 to 21 atoms): 125 to 2,652 s each on 16 vCPUs (AMD EPYC, Intel Xeon).", "LDA single point of a slab, in VASP (52 atoms): 6,319 s on 32 vCPUs (AMD EPYC)."]}